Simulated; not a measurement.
{"formula": "Y4Ir2Ag", "space_group": "R-3m", "property": "relaxed structure and formation energy", "method": {"name": "r²SCAN", "program": "dft", "known_error": "On alloys and other crystals with few anions or none in our tests, it missed measured formation enthalpies by 0.05 eV per atom and volumes by 1.5% on average. Its competing phases and elements may have used any of our builds. Put on one zero, their energies agreed within 0.13 meV per atom in nine of ten, but about one magnetic run in fifty ended in another state."}, "notes": ["A learned potential took the relaxation's first steps, and DFT finished it. No distortion of lower symmetry was looked for, except any that an order of spins or orbitals brings, so the crystal may be unstable against one.", "The values with spin–orbit coupling rest on a further run, with no atom moved. All the others leave it out.", "The hull is built from a list of measured and predicted phases of these elements, in the same method. Most of those were relaxed by a learned potential and then loosely by DFT, which in a few left the potential's cell as it was.", "In our tests the cohesive energies of 22 transition metals missed by 0.4 eV per atom on average, and a compound carries its elements' errors in proportion.", "The states at the Fermi level are averaged over about 0.1 eV.", "A label such as Y1 counts that element's sites, in the structure's order.", "The formation energy is relative to hcp Y (ferromagnetic in r²SCAN, unlike the real metal; the moments lower that metal by about 40 meV per Y atom), fcc Ir and fcc Ag.", "Our list of phases has no other structure of this formula, so none was compared."], "structure": {"cell": {"a": 4.894, "c": 23.662}, "sites": [["Y", "6c", 0, 0, 0.1286], ["Y", "6c", 0, 0, 0.3793], ["Ir", "6c", 0, 0, 0.2508], ["Ag", "3a", 0, 0, 0]], "relaxed_in": "r²SCAN", "before_relaxation": {"source": "a calculated one from the Alexandria database", "space_group": "R-3m", "cell": {"a": 4.914, "c": 23.839}, "sites": [["Y", "6c", 0, 0, 0.1286], ["Y", "6c", 0, 0, 0.3797], ["Ir", "6c", 0, 0, 0.251], ["Ag", "3a", 0, 0, 0]]}}, "values": {"formation_energy_eV_per_atom": -0.692, "energy_above_hull_meV_per_atom": 18, "cohesive_energy_eV_per_atom": 5.49, "band_gap_eV": 0.0, "states_at_fermi_level_per_eV_per_atom": 0.64, "unenhanced_sommerfeld_coefficient_mJ_per_K2_per_mol_of_atoms": 1.5, "density_g_per_cm3": 8.61, "volume_Å3_per_atom": 23.38, "magnetic_order": "none", "formation_energy_with_spin_orbit_eV_per_atom": -0.686, "band_gap_with_spin_orbit_eV": 0.0, "states_at_fermi_level_with_spin_orbit_per_eV_per_atom": 0.6, "dimensions_of_bonding": 3, "is_polar": false, "nearest_neighbours_Å": {"Y–Ir": 2.89, "Y–Ag": 3.03}, "neighbours": {"Y1": "4 Ir (1 at 2.89 and 3 at 3.03 Å), 1 Ag at 3.04 Å and 6 Y (3 at 3.35 and 3 at 3.44 Å)", "Y2": "4 Ir (3 at 2.96 and 1 at 3.04 Å), 3 Ag at 3.03 Å and 6 Y (3 at 3.44 and 3 at 3.57 Å)", "Ir": "8 Y at 2.89 to 3.04 Å and 3 Ag at 3.44 Å", "Ag": "8 Y (6 at 3.03 and 2 at 3.04 Å) and 6 Ir at 3.44 Å"}, "lowest_mixture_of_other_formulas": [{"formula": "Y5Ir3", "space_group": "P4/ncc", "share_of_atoms": 0.686, "formation_energy_eV_per_atom": -0.832, "structure_is_from": "the Materials Project"}, {"formula": "Y4IrAg3", "space_group": "R-3m", "share_of_atoms": 0.229, "formation_energy_eV_per_atom": -0.493, "structure_is_by_analogy": true}, {"formula": "YAg2", "space_group": "I4/mmm", "share_of_atoms": 0.086, "formation_energy_eV_per_atom": -0.315, "structure_is_from": "the Materials Project"}], "energy_above_that_mixture_meV_per_atom": 18}, "notes_on_the_results": {"notes": ["No lower state came from starting with parallel or opposed spins."]}, "run_times": {"relaxation_and_ground_state": ["The learned potential PET-MAD, first guess at the structure, which DFT may not use (7 atoms): 12 s on 4 vCPUs (AMD EPYC).", "r²SCAN single point, 11 runs: from 7 s (7 atoms, 196 k-points, light settings) to 29 s (14 atoms, 98 k-points, spin-polarised, light settings) on 4 vCPUs (AMD EPYC), summing to 3.1 min.", "r²SCAN relaxation (7 atoms, 256 k-points, 5 steps): 17 s on 4 vCPUs (AMD EPYC).", "r²SCAN single point with band energies (7 atoms, 256 k-points, bands at 154 k-points): 16 s on 4 vCPUs (AMD EPYC).", "r²SCAN single point with density of states (7 atoms, 108 k-points, 864-point k-mesh for the density of states): 14 s on 4 vCPUs (AMD EPYC).", "r²SCAN+SOC single point with density of states (7 atoms, 108 k-points, 864-point k-mesh for the density of states): 11 s on 16 vCPUs (AMD EPYC).", "Together these used 19 vCPU-minutes."]}}